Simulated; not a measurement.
{"formula": "Sn2P2O7", "space_group": "P-1", "property": "refractive index and optical absorption", "method": {"name": "r²SCAN by independent particles, moved to HSE06's gap, without excitons, local fields, phonons or spin–orbit coupling", "program": "dft", "known_error": "In our tests on 54 crystals with direct gaps over 1.2 eV, it missed the refractive index measured below the gap by 3% on average, while Abbe numbers were about a quarter too high, and absorption near the edge was often only half the measured."}, "notes": ["Coordinates of k are in the reciprocal axes of the conventional cell.", "The remaining notes are on the crystal's structure and ground state.", "The gap in r²SCAN is typically 20 to 30% too narrow, by our tests."], "values": {"refractive_index_at_long_wavelengths": 1.8, "electronic_permittivity": 3.24, "refractive_index_at_589_nm": 1.84, "refractive_index_at_589_nm_by_polarisation": {"at 46° from a": 1.81, "at 40° from b": 1.84, "at 44° from a": 1.87}, "birefringence_at_long_wavelengths": 0.048, "birefringence_at_589_nm": 0.056, "abbe_number": 29, "onset_of_direct_absorption_at_1_per_μm_eV": 4.79, "onset_above_band_gap_eV": 0.34, "onset_of_direct_absorption_at_10_per_μm_eV": 5.21, "direct_absorption_at_589_nm_per_μm": 0, "efficiency_of_an_ideal_solar_cell_0.5_μm_thick_by_direct_absorption_percent": 0.0}, "structure": {"cell": {"a": 5.32, "b": 11.554, "c": 11.699, "alpha": 99.82, "beta": 98.19, "gamma": 97.97}, "sites": [["Sn", "2i", 0.1549, 0.341, 0.4662], ["Sn", "2i", 0.2294, 0.8631, 0.9698], ["Sn", "2i", 0.2854, 0.0053, 0.6444], ["Sn", "2i", 0.3113, 0.5584, 0.1297], ["P", "2i", 0.1824, 0.2161, 0.8473], ["P", "2i", 0.1961, 0.7642, 0.3496], ["P", "2i", 0.2974, 0.62, 0.7626], ["P", "2i", 0.303, 0.1727, 0.2395], ["O", "2i", 0.0345, 0.7678, 0.0833], ["O", "2i", 0.0937, 0.2531, 0.7226], ["O", "2i", 0.1344, 0.5979, 0.6403], ["O", "2i", 0.1349, 0.1791, 0.3353], ["O", "2i", 0.1514, 0.1249, 0.1167], ["O", "2i", 0.1534, 0.7593, 0.4752], ["O", "2i", 0.1817, 0.6939, 0.8545], ["O", "2i", 0.2295, 0.0882, 0.8171], ["O", "2i", 0.3335, 0.8847, 0.3389], ["O", "2i", 0.3196, 0.6602, 0.2996], ["O", "2i", 0.3533, 0.5035, 0.7947], ["O", "2i", 0.429, 0.3009, 0.9056], ["O", "2i", 0.4217, 0.3105, 0.2458], ["O", "2i", 0.4695, 0.8913, 0.7382]], "relaxed_in": "r²SCAN", "starting_structure": "a measured one from the Crystallography Open Database"}, "ground_state": {"method": "r²SCAN", "program": "dft", "energy_above_hull_meV_per_atom": 0, "magnetic_order": "none"}, "notes_on_the_results": {"notes": ["Every transition is moved up by 0.66 eV, which makes the least direct gap 4.50 eV, as in HSE06. The band gap in HSE06 is 4.44 eV, and without phonons nothing is absorbed between the two.", "The transition across r²SCAN's least direct gap, at the zone-boundary point k = (−0.5, 0.5, 0.5), is forbidden or nearly so: its Kane energy 2|p|²/m is under 0.01 eV. The first transition at that point whose mean Kane energy is 1 eV or more lies 0.69 eV higher.", "Some polarisation reaches 1 per μm at 4.64 eV, and at 5.02 eV all of them do, a spread of 0.38 eV. The first polarisation lies at 26° from a and the last at 30° from c, 78° apart.", "Up to 11 eV, the mean ε₂, smoothed, has peaks of 3.7 at 6.1 eV and 3.8 at 6.7 eV.", "The onsets share the error of HSE06's gap. In our tests on crystals other than halides to which it gave 4 to 6 eV, HSE06 missed 14 measured band gaps by 0.4 eV on average, nearly always too narrow, and 28 edges of absorption by as much, either way."]}, "run_times": {"this_property": ["HSE06 single point with band energies (44 atoms, 12 k-points, bands at 6 k-points): 51 s on 32 vCPUs (AMD EPYC).", "r²SCAN single point with independent-particle optics, 2 runs (44 atoms, 24 k-points): 32 s (1 k-point for the optics, 79 empty bands) and 12 min (142 empty bands) on 16 vCPUs (AMD EPYC).", "Together these used 3.8 vCPU-hours."]}}